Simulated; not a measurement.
{"material": "amorphous Be₀.₉Ti₀.₁O₁.₁ on monolayer WSe₂", "family": "amorphous insulators on monolayer channels", "design": {"channel": "WSe2", "host": "Be", "guest": "Ti", "share": 0.1, "nitrogen": 0}, "what": "one periodic stack of amorphous Be₀.₉Ti₀.₁O₁.₁ and monolayer WSe₂, with two interfaces", "formula": "Be72Ti8W12H8O92Se24", "method": "A stack is periodic, with one perfect trigonal prismatic sheet of 12 formula units between the two faces of a film of the insulator. The film was melted and quenched alone by the learned potential PET-MAD, with every mass set to 25 u, and four hydrogens on each face, which extra anions balance (two H₂O in an oxide). Restraints kept it within 21 Å, the anions apart, and each hydrogen on an anion near its face. That potential, with D3's dispersion, laid the sheet on the film and set the stack's height. Then r²SCAN+rVV10 relaxed its atoms for up to about eight steps at Γ, and r²SCAN at one other k-point lined up the sheet and the film's middle by the potentials at their atoms. The insulator's edges are medians over 6 cells of the glass alone, which PET-MAD quenched and r²SCAN relaxed. They are from PBE0 with 1/ε∞ of exact exchange, in one snapshot of PET-MAD's zero-point and 300 K vibrations. The sheet is cut from the 2H crystal, as r²SCAN+rVV10 relaxes that. Its edges are the free sheet's in HSE06, each moved as spin–orbit coupling moves r²SCAN's. The code is our DFT code, but for the crystal, the spin–orbit shifts and the glass's ε∞, which are VASP's.", "check_against_measurements": {"summary": "This method failed its check, against 20 barriers for holes by photoemission on MoS₂ and WS₂ of one or more layers. A change of insulator was 1.31 eV off (root mean square), where 0.5 was allowed and predicting no change gives 1.28. The values were 1.0 eV off, and the worst, one each of TiO₂ and ZnO, 2.5 eV. Three changes of channel on silica were 0.95 eV off, against 0.57. Six conduction edges by internal photoemission were from 0.4 eV too low to 1.4 eV too high. These figures are from before hydrogen was tethered to the anions in the melt. The channel's gap, which the barrier for electrons subtracts, is unchecked, as are the density, the permittivity and the bonds.", "properties": {}}, "caveats": ["The barriers rest on the dipoles of the film's faces, which the potential and the assumed amount of hydrogen set, and the standard errors leave that out. The potential feels no long-range field, and nothing keeps a film unpolarised. So a stack's barriers are for the film's middle, between faces whose own can differ by 2 eV. An insulator that is grown on a sheet may meet it quite differently, and its screening of the sheet's gap isn't included.", "A stack has a gap if r²SCAN gives it over 0.3 eV at its one k-point. The others are averaged in, and the mean is unsound if they are the majority.", "By our own rule, a cell is partly crystallised if its cations' strongest Bragg peak is over half a perfect crystal's. Glassy ones have 0.15 to 0.4 of it, and some lie between.", "The hybrid's gaps of these glasses can miss those of real films by about 2 eV either way. Silica's is 9.9 eV against a measured 8.9 (Afanas'ev and Stesmans, 2000).", "The quick quench leaves defects in some films, such as molecules of water, or silicon with under four anions."], "this_stack": {"electron_barrier_ev": 2.099, "hole_barrier_ev": 2.817, "r2scan_gap_at_one_k_point_ev": 2.311}, "mean_of_all_stacks": {"electron_barrier_ev": 1.904, "hole_barrier_ev": 3.011, "percent_with_a_gap": 100.0}, "partly_crystallised": false, "strongest_bragg_peak_of_the_cations": 0.223, "closest_pair_across_without_hydrogen": {"atoms": "Se–O", "angstrom": 3.0}, "hydrogens_on_no_anion": 0, "oxygens_with_two_or_more_hydrogens": 0, "quench_ps": 15.3, "structure_from_learned_potential": {"lattice_angstrom": [[11.424, 0.0, 0.0], [-5.712, 9.894, 0.0], [0.0, 0.0, 25.673]], "sites_fractional": [["W", 0.1805, 0.6699, 0.0596], ["Se", 0.8468, 0.3367, 0.9949], ["Se", 0.8469, 0.3349, 0.1248], ["W", 0.3468, 0.0027, 0.0592], ["Se", 0.0134, 0.669, 0.995], ["Se", 0.0149, 0.6709, 0.1249], ["W", 0.1806, 0.1697, 0.0588], ["Se", 0.847, 0.8357, 0.9948], ["Se", 0.8479, 0.8376, 0.1246], ["W", 0.3477, 0.504, 0.0588], ["Se", 0.0134, 0.1694, 0.9943], ["Se", 0.0135, 0.1691, 0.1235], ["W", 0.5135, 0.8364, 0.0594], ["Se", 0.1801, 0.5031, 0.9945], ["Se", 0.1807, 0.5026, 0.1239], ["W", 0.5132, 0.335, 0.0597], ["Se", 0.1802, 0.0026, 0.9941], ["Se", 0.1807, 0.0041, 0.1239], ["W", 0.6806, 0.6711, 0.0602], ["Se", 0.348, 0.3366, 0.9941], ["Se", 0.3476, 0.3373, 0.1228], ["W", 0.8464, 0.0026, 0.0592], ["Se", 0.5151, 0.6703, 0.9945], ["Se", 0.5129, 0.6699, 0.1244], ["W", 0.6801, 0.1695, 0.0595], ["Se", 0.3467, 0.8359, 0.9944], ["Se", 0.347, 0.8369, 0.1244], ["W", 0.8488, 0.5028, 0.0607], ["Se", 0.5137, 0.1696, 0.9944], ["Se", 0.5129, 0.1687, 0.1244], ["W", 0.014, 0.8363, 0.0595], ["Se", 0.6819, 0.5029, 0.9977], ["Se", 0.68, 0.5028, 0.1248], ["W", 0.0132, 0.3361, 0.0593], ["Se", 0.68, 0.003, 0.9944], ["Se", 0.68, 0.0026, 0.1242], ["O", 0.2164, 0.2157, 0.73], ["O", 0.8168, 0.8216, 0.7584], ["Be", 0.6636, 0.3828, 0.445], ["Be", 0.3743, 0.3439, 0.6034], ["Be", 0.8857, 0.6713, 0.3287], ["Be", 0.2815, 0.1013, 0.6483], ["O", 0.8421, 0.3181, 0.6385], ["O", 0.656, 0.417, 0.3874], ["O", 0.8342, 0.7544, 0.4408], ["Be", 0.4207, 0.949, 0.5677], ["Be", 0.8289, 0.4533, 0.6197], ["Be", 0.52, 0.841, 0.4798], ["O", 0.4128, 0.0314, 0.2907], ["Be", 0.1878, 0.0602, 0.4672], ["O", 0.6277, 0.5483, 0.791], ["Be", 0.5751, 0.8793, 0.7148], ["Be", 0.1137, 0.0891, 0.7771], ["O", 0.3037, 0.9041, 0.7962], ["Be", 0.9283, 0.5538, 0.7532], ["O", 0.2733, 0.8433, 0.3723], ["Be", 0.4913, 0.0667, 0.7095], ["O", 0.9991, 0.8341, 0.6821], ["O", 0.4594, 0.1603, 0.8461], ["Be", 0.6104, 0.6274, 0.3128], ["O", 0.7361, 0.6638, 0.6483], ["O", 0.042, 0.2227, 0.393], ["O", 0.8548, 0.9348, 0.3603], ["Be", 0.641, 0.5273, 0.6064], ["Be", 0.3646, 0.2238, 0.8364], ["Be", 0.154, 0.8933, 0.7094], ["O", 0.0113, 0.4997, 0.7169], ["Be", 0.3224, 0.8079, 0.7514], ["O", 0.9822, 0.182, 0.599], ["O", 0.3832, 0.6539, 0.584], ["Be", 0.7578, 0.8209, 0.3256], ["Be", 0.0534, 0.526, 0.5646], ["Be", 0.4583, 0.1766, 0.3214], ["Be", 0.8778, 0.6764, 0.6744], ["O", 0.2504, 0.3952, 0.6049], ["O", 0.5175, 0.9024, 0.542], ["Be", 0.6813, 0.4773, 0.829], ["Ti", 0.1509, 0.8604, 0.4078], ["Be", 0.4418, 0.13, 0.4306], ["O", 0.5565, 0.5384, 0.4415], ["Ti", 0.2074, 0.3704, 0.7305], ["Be", 0.8333, 0.9652, 0.7538], ["Be", 0.4255, 0.9787, 0.3482], ["O", 0.5095, 0.4937, 0.3365], ["Be", 0.4935, 0.7751, 0.3317], ["Ti", 0.9196, 0.279, 0.4154], ["Be", 0.5323, 0.5248, 0.8565], ["Be", 0.5514, 0.1853, 0.5229], ["O", 0.3048, 0.0408, 0.6991], ["Be", 0.6974, 0.1044, 0.7687], ["O", 0.0155, 0.1622, 0.3041], ["O", 0.8771, 0.2543, 0.4796], ["O", 0.4652, 0.2861, 0.758], ["Be", 0.1085, 0.3171, 0.5825], ["Be", 0.0756, 0.6223, 0.6691], ["O", 0.9089, 0.4325, 0.3988], ["Be", 0.0435, 0.4632, 0.7732], ["O", 0.9193, 0.8895, 0.5887], ["O", 0.1443, 0.5769, 0.6226], ["O", 0.0362, 0.6866, 0.4407], ["O", 0.3597, 0.6975, 0.77], ["O", 0.7944, 0.0532, 0.5405], ["O", 0.1589, 0.0117, 0.5242], ["O", 0.9489, 0.4937, 0.8051], ["O", 0.7138, 0.052, 0.6402], ["Be", 0.5493, 0.2824, 0.6434], ["O", 0.5892, 0.75, 0.5045], ["Be", 0.3052, 0.3217, 0.5014], ["Be", 0.7022, 0.1796, 0.6462], ["Be", 0.9294, 0.8789, 0.396], ["Be", 0.535, 0.7764, 0.564], ["O", 0.3362, 0.2235, 0.319], ["O", 0.5682, 0.1661, 0.6624], ["O", 0.3411, 0.2634, 0.5494], ["O", 0.7658, 0.6896, 0.3155], ["O", 0.1146, 0.9733, 0.2782], ["O", 0.4721, 0.6257, 0.8553], ["O", 0.8668, 0.5274, 0.318], ["O", 0.1797, 0.647, 0.5312], ["Be", 0.3243, 0.8513, 0.6664], ["Be", 0.0269, 0.5467, 0.4317], ["O", 0.3861, 0.4955, 0.7651], ["Ti", 0.8652, 0.2469, 0.5529], ["O", 0.9716, 0.0885, 0.7788], ["Be", 0.6552, 0.0353, 0.5163], ["O", 0.8662, 0.6426, 0.7422], ["O", 0.2035, 0.2177, 0.2196], ["Be", 0.3047, 0.114, 0.545], ["O", 0.4957, 0.4977, 0.5961], ["O", 0.7441, 0.6269, 0.5511], ["O", 0.2305, 0.2191, 0.4579], ["O", 0.6067, 0.3018, 0.2986], ["Ti", 0.2583, 0.5816, 0.4862], ["O", 0.1464, 0.0429, 0.6222], ["Be", 0.4731, 0.4202, 0.7818], ["O", 0.3258, 0.4698, 0.5086], ["Be", 0.9636, 0.2163, 0.788], ["O", 0.9174, 0.0157, 0.6714], ["Be", 0.2575, 0.53, 0.6308], ["O", 0.2858, 0.5267, 0.6887], ["O", 0.4803, 0.12, 0.3754], ["O", 0.3962, 0.2564, 0.65], ["O", 0.2482, 0.3917, 0.3208], ["O", 0.194, 0.7706, 0.7026], ["Be", 0.2343, 0.5214, 0.3316], ["Be", 0.7137, 0.4176, 0.3336], ["Be", 0.5696, 0.4831, 0.3889], ["O", 0.5155, 0.9044, 0.3631], ["O", 0.4472, 0.9052, 0.706], ["Be", 0.5536, 0.2322, 0.7911], ["O", 0.668, 0.4091, 0.6183], ["Be", 0.999, 0.9462, 0.6484], ["Be", 0.9627, 0.3735, 0.6781], ["O", 0.04, 0.2972, 0.6895], ["Be", 0.6315, 0.7173, 0.6554], ["Be", 0.3709, 0.3737, 0.3259], ["O", 0.07, 0.4411, 0.3281], ["O", 0.6733, 0.5487, 0.8804], ["Be", 0.3631, 0.7714, 0.3897], ["O", 0.778, 0.5151, 0.4743], ["O", 0.0681, 0.9978, 0.4206], ["O", 0.0503, 0.3877, 0.55], ["Be", 0.6435, 0.0126, 0.3987], ["O", 0.4279, 0.3779, 0.8437], ["Be", 0.0914, 0.3097, 0.3316], ["Ti", 0.6755, 0.6613, 0.4829], ["Be", 0.8846, 0.6505, 0.4474], ["O", 0.2891, 0.0143, 0.4435], ["O", 0.3801, 0.7381, 0.4496], ["Be", 0.9934, 0.1667, 0.6595], ["O", 0.4197, 0.0798, 0.5515], ["O", 0.6187, 0.9862, 0.4568], ["Be", 0.9045, 0.0879, 0.3536], ["O", 0.664, 0.8021, 0.6019], ["O", 0.3208, 0.8473, 0.6076], ["O", 0.2234, 0.1075, 0.8209], ["Be", 0.265, 0.6999, 0.5852], ["Be", 0.1133, 0.1559, 0.4211], ["Be", 0.354, 0.2091, 0.7172], ["O", 0.7003, 0.9784, 0.7483], ["O", 0.6067, 0.7613, 0.3089], ["Be", 0.3827, 0.5169, 0.5685], ["Be", 0.0709, 0.978, 0.5706], ["O", 0.6917, 0.3543, 0.8166], ["Be", 0.8209, 0.3503, 0.81], ["Be", 0.3929, 0.6081, 0.8034], ["Be", 0.8083, 0.5322, 0.5335], ["O", 0.791, 0.1284, 0.3768], ["O", 0.574, 0.1227, 0.7617], ["Ti", 0.8059, 0.9909, 0.6061], ["O", 0.0017, 0.8027, 0.3581], ["O", 0.1254, 0.4942, 0.4408], ["Be", 0.9493, 0.8211, 0.7424], ["O", 0.3459, 0.6644, 0.3449], ["Be", 0.7475, 0.6681, 0.7638], ["O", 0.931, 0.5926, 0.6481], ["O", 0.5486, 0.7346, 0.6978], ["O", 0.8927, 0.4788, 0.5595], ["O", 0.0989, 0.3681, 0.786], ["O", 0.0937, 0.9217, 0.7643], ["Be", 0.4081, 0.628, 0.7224], ["Be", 0.7856, 0.749, 0.5925], ["Ti", 0.1653, 0.1476, 0.2847], ["Be", 0.9573, 0.4739, 0.3401], ["Be", 0.215, 0.9753, 0.8013], ["O", 0.8313, 0.2244, 0.793], ["O", 0.5499, 0.2453, 0.4687], ["O", 0.6788, 0.1839, 0.5429], ["H", 0.6282, 0.2885, 0.264], ["H", 0.3274, 0.9858, 0.2731], ["H", 0.0697, 0.906, 0.3066], ["H", 0.1961, 0.297, 0.2138], ["H", 0.6794, 0.5187, 0.9149], ["H", 0.5212, 0.7144, 0.87], ["H", 0.5215, 0.1954, 0.8747], ["H", 0.3915, 0.9669, 0.8108]]}, "structure_after_r2scan": {"lattice_angstrom": [[11.424, 0.0, 0.0], [-5.712, 9.894, 0.0], [0.0, 0.0, 25.673]], "sites_fractional": [["W", 0.1989, 0.5889, 0.0569], ["Se", 0.8659, 0.2546, 0.9919], ["Se", 0.8658, 0.2543, 0.1223], ["W", 0.3653, 0.9214, 0.057], ["Se", 0.0324, 0.5884, 0.9918], ["Se", 0.0326, 0.5886, 0.1223], ["W", 0.1989, 0.0882, 0.0569], ["Se", 0.8652, 0.7542, 0.992], ["Se", 0.8659, 0.7552, 0.1224], ["W", 0.3655, 0.4203, 0.0574], ["Se", 0.0321, 0.0875, 0.9916], ["Se", 0.0318, 0.0869, 0.1221], ["W", 0.5317, 0.7551, 0.0576], ["Se", 0.1989, 0.4211, 0.9921], ["Se", 0.1983, 0.4218, 0.1214], ["W", 0.5316, 0.2537, 0.0569], ["Se", 0.1986, 0.9213, 0.9918], ["Se", 0.1988, 0.9217, 0.1222], ["W", 0.6991, 0.5886, 0.0575], ["Se", 0.3656, 0.2547, 0.9916], ["Se", 0.3664, 0.2537, 0.122], ["W", 0.8656, 0.9211, 0.0569], ["Se", 0.5313, 0.5882, 0.9931], ["Se", 0.5318, 0.5877, 0.1226], ["W", 0.699, 0.0883, 0.0571], ["Se", 0.3656, 0.7551, 0.992], ["Se", 0.365, 0.7552, 0.1224], ["W", 0.8671, 0.4215, 0.0573], ["Se", 0.5322, 0.0876, 0.9919], ["Se", 0.5319, 0.0877, 0.1221], ["W", 0.0321, 0.7547, 0.0571], ["Se", 0.6997, 0.4209, 0.9931], ["Se", 0.699, 0.4207, 0.1221], ["W", 0.0315, 0.2534, 0.057], ["Se", 0.6985, 0.9211, 0.9921], ["Se", 0.6994, 0.9218, 0.1222], ["O", 0.2051, 0.2247, 0.7332], ["O", 0.8067, 0.8309, 0.7606], ["Be", 0.6642, 0.4033, 0.4441], ["Be", 0.3726, 0.3621, 0.6043], ["Be", 0.8878, 0.6928, 0.3267], ["Be", 0.2755, 0.1199, 0.6499], ["O", 0.8394, 0.3363, 0.6382], ["O", 0.6579, 0.4379, 0.3864], ["O", 0.8347, 0.7733, 0.4385], ["Be", 0.4208, 0.9675, 0.5676], ["Be", 0.8257, 0.4714, 0.6194], ["Be", 0.5225, 0.8659, 0.4774], ["O", 0.4104, 0.0507, 0.2897], ["Be", 0.1894, 0.0791, 0.4666], ["O", 0.6214, 0.5549, 0.7907], ["Be", 0.5664, 0.8886, 0.7178], ["Be", 0.1003, 0.0951, 0.7804], ["O", 0.2938, 0.914, 0.7987], ["Be", 0.9196, 0.5654, 0.7539], ["O", 0.2745, 0.8641, 0.3711], ["Be", 0.4943, 0.0832, 0.7118], ["O", 0.9922, 0.8501, 0.6824], ["O", 0.4471, 0.1668, 0.8501], ["Be", 0.6117, 0.6483, 0.311], ["O", 0.7315, 0.6805, 0.6474], ["O", 0.0426, 0.2409, 0.3924], ["O", 0.8548, 0.955, 0.3588], ["Be", 0.6359, 0.5438, 0.6072], ["Be", 0.3522, 0.2298, 0.8373], ["Be", 0.1464, 0.9074, 0.7102], ["O", 0.0045, 0.5119, 0.7183], ["Be", 0.3193, 0.8232, 0.7537], ["O", 0.9814, 0.1982, 0.5975], ["O", 0.3866, 0.679, 0.5744], ["Be", 0.7576, 0.8409, 0.324], ["Be", 0.0496, 0.5452, 0.5641], ["Be", 0.4597, 0.1967, 0.3202], ["Be", 0.8724, 0.6922, 0.6738], ["O", 0.244, 0.4138, 0.6053], ["O", 0.52, 0.9264, 0.5401], ["Be", 0.6668, 0.4878, 0.8324], ["Ti", 0.151, 0.8817, 0.4061], ["Be", 0.4428, 0.1501, 0.4295], ["O", 0.5558, 0.5575, 0.4404], ["Ti", 0.1987, 0.3799, 0.7344], ["Be", 0.8195, 0.9722, 0.7609], ["Be", 0.4247, 0.998, 0.347], ["O", 0.5118, 0.5147, 0.3351], ["Be", 0.4934, 0.7948, 0.331], ["Ti", 0.9219, 0.3006, 0.4141], ["Be", 0.5009, 0.5193, 0.8699], ["Be", 0.5496, 0.2046, 0.5221], ["O", 0.2937, 0.0559, 0.7008], ["Be", 0.6892, 0.1148, 0.7734], ["O", 0.0183, 0.1834, 0.3031], ["O", 0.8791, 0.2736, 0.4781], ["O", 0.4506, 0.2915, 0.7641], ["Be", 0.1052, 0.3331, 0.58], ["Be", 0.0719, 0.6395, 0.67], ["O", 0.9122, 0.4558, 0.3997], ["Be", 0.0302, 0.4712, 0.7749], ["O", 0.9163, 0.905, 0.5874], ["O", 0.1421, 0.5924, 0.624], ["O", 0.0378, 0.7084, 0.4399], ["O", 0.3592, 0.7131, 0.772], ["O", 0.7936, 0.0726, 0.5394], ["O", 0.1584, 0.0307, 0.5236], ["O", 0.9359, 0.5033, 0.8059], ["O", 0.7113, 0.0714, 0.6391], ["Be", 0.5443, 0.2988, 0.6448], ["O", 0.5957, 0.7764, 0.501], ["Be", 0.3057, 0.3405, 0.5013], ["Be", 0.6998, 0.1986, 0.646], ["Be", 0.9304, 0.8987, 0.394], ["Be", 0.5365, 0.7984, 0.56], ["O", 0.3384, 0.2442, 0.3178], ["O", 0.5667, 0.1846, 0.6651], ["O", 0.3398, 0.2825, 0.5501], ["O", 0.7671, 0.7102, 0.3133], ["O", 0.1196, 0.0004, 0.2745], ["O", 0.453, 0.6279, 0.8608], ["O", 0.869, 0.5479, 0.3177], ["O", 0.1758, 0.6656, 0.5321], ["Be", 0.3209, 0.8661, 0.6672], ["Be", 0.031, 0.5689, 0.4331], ["O", 0.3768, 0.5049, 0.7683], ["Ti", 0.8627, 0.2632, 0.5516], ["O", 0.9593, 0.0968, 0.783], ["Be", 0.6556, 0.0569, 0.5147], ["O", 0.8603, 0.656, 0.742], ["O", 0.2164, 0.2538, 0.218], ["Be", 0.3035, 0.1327, 0.5455], ["O", 0.4906, 0.5179, 0.5986], ["O", 0.7386, 0.644, 0.5499], ["O", 0.2317, 0.2378, 0.4574], ["O", 0.6089, 0.3216, 0.2974], ["Ti", 0.2646, 0.607, 0.4882], ["O", 0.1427, 0.0587, 0.6219], ["Be", 0.465, 0.4322, 0.7861], ["O", 0.3237, 0.4863, 0.5086], ["Be", 0.952, 0.2251, 0.7929], ["O", 0.9144, 0.0329, 0.6692], ["Be", 0.2273, 0.5222, 0.6373], ["O", 0.2771, 0.5368, 0.6923], ["O", 0.4829, 0.1399, 0.3744], ["O", 0.3921, 0.2734, 0.6509], ["O", 0.2494, 0.4111, 0.3212], ["O", 0.1888, 0.7859, 0.7028], ["Be", 0.2346, 0.5399, 0.3326], ["Be", 0.7153, 0.4375, 0.3326], ["Be", 0.5715, 0.5039, 0.3877], ["O", 0.5165, 0.9252, 0.3615], ["O", 0.4425, 0.9206, 0.708], ["Be", 0.544, 0.241, 0.7962], ["O", 0.6629, 0.4252, 0.6187], ["Be", 0.994, 0.9613, 0.6472], ["Be", 0.9571, 0.3879, 0.6787], ["O", 0.0378, 0.3137, 0.6887], ["Be", 0.6218, 0.7295, 0.6535], ["Be", 0.373, 0.3941, 0.3252], ["O", 0.0699, 0.4586, 0.3294], ["O", 0.649, 0.5481, 0.8859], ["Be", 0.3629, 0.7918, 0.3894], ["O", 0.7789, 0.5356, 0.4733], ["O", 0.0695, 0.0169, 0.4193], ["O", 0.0451, 0.4059, 0.5504], ["Be", 0.6444, 0.0369, 0.3963], ["O", 0.4093, 0.3823, 0.8476], ["Be", 0.0929, 0.3283, 0.3321], ["Ti", 0.6768, 0.6823, 0.481], ["Be", 0.8855, 0.6701, 0.446], ["O", 0.2903, 0.0342, 0.4424], ["O", 0.3821, 0.7625, 0.4493], ["Be", 0.9929, 0.184, 0.6579], ["O", 0.4191, 0.0987, 0.5515], ["O", 0.6212, 0.0113, 0.4548], ["Be", 0.9054, 0.1083, 0.3523], ["O", 0.6606, 0.8197, 0.6006], ["O", 0.3239, 0.8641, 0.6083], ["O", 0.2096, 0.1128, 0.8237], ["Be", 0.2675, 0.7161, 0.5849], ["Be", 0.1146, 0.175, 0.4206], ["Be", 0.3412, 0.2138, 0.7227], ["O", 0.69, 0.9878, 0.7522], ["O", 0.6064, 0.7812, 0.3076], ["Be", 0.3788, 0.5374, 0.5689], ["Be", 0.0689, 0.9946, 0.5698], ["O", 0.6798, 0.3639, 0.8226], ["Be", 0.8091, 0.3611, 0.8143], ["Be", 0.3866, 0.6197, 0.8061], ["Be", 0.8061, 0.5528, 0.5326], ["O", 0.793, 0.1513, 0.3745], ["O", 0.5682, 0.1358, 0.7651], ["Ti", 0.803, 0.0083, 0.606], ["O", 0.0032, 0.8242, 0.356], ["O", 0.1318, 0.5197, 0.4419], ["Be", 0.9394, 0.8324, 0.7427], ["O", 0.346, 0.6837, 0.3451], ["Be", 0.7391, 0.6759, 0.7647], ["O", 0.9279, 0.6089, 0.6489], ["O", 0.5402, 0.7463, 0.6974], ["O", 0.8902, 0.5012, 0.5597], ["O", 0.0857, 0.3759, 0.7881], ["O", 0.0829, 0.9302, 0.7658], ["Be", 0.4019, 0.6404, 0.724], ["Be", 0.7807, 0.7661, 0.5913], ["Ti", 0.1701, 0.1754, 0.2819], ["Be", 0.9587, 0.495, 0.3409], ["Be", 0.2017, 0.9812, 0.8039], ["O", 0.821, 0.2339, 0.7988], ["O", 0.5494, 0.2656, 0.4678], ["O", 0.6786, 0.205, 0.5413], ["H", 0.6312, 0.3088, 0.2627], ["H", 0.323, 0.0062, 0.2733], ["H", 0.0726, 0.9321, 0.3022], ["H", 0.2034, 0.3299, 0.2115], ["H", 0.6615, 0.509, 0.9173], ["H", 0.4974, 0.7138, 0.8781], ["H", 0.5071, 0.205, 0.8792], ["H", 0.3782, 0.9756, 0.8161]]}, "definitions": "The barrier for holes is the channel's valence edge less the insulator's, and that for electrons is the insulator's conduction edge less the channel's. By our own rule, the glass's valence edge passes over one filled level for every 20 anions, which in oxides usually puts it 0.2 to 0.7 eV under the highest, and with nitrogen can put it further. Its conduction edge passes over up to as many empty levels that are spread over fewer than ten atoms.", "run_times": ["r²SCAN and HSE06 on the channel in our DFT code, 2 runs (3 to 12 atoms): 24 to 45 s each on 16 vCPUs (AMD EPYC, Intel Xeon).", "melt, quench and vibrations of the glass with PET-MAD, 6 runs (143 atoms): 4,485 to 5,767 s each on 4 vCPUs (AMD EPYC).", "r²SCAN relaxation of the glass in our DFT code, 6 runs (143 atoms): 129 to 551 s each on 16 vCPUs (AMD EPYC, Intel Xeon).", "levels of the glass in our DFT code, once with HSE06 and twice with dielectric-dependent PBE0, 6 runs (143 atoms): 207 to 788 s each on 16 vCPUs (AMD EPYC, Intel Xeon).", "melt and quench of the film with PET-MAD, 16 runs (180 atoms): 1,360 to 6,644 s each on 4 vCPUs (AMD EPYC, Intel Xeon).", "relaxation of the sheet on the film with PET-MAD and D3, 16 runs (216 atoms): 603 to 1,295 s each on 4 vCPUs (AMD EPYC).", "r²SCAN+rVV10 relaxation of the stack in our DFT code, 16 runs (216 atoms): 62 to 134 s each on 16 vCPUs (AMD EPYC, Intel Xeon)."]}